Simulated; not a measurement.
{"formula": "LaF3", "space_group": "P-3c1", "property": "lattice thermal conductivity", "of": {"temperature_K": 300}, "method": {"name": "the phonons' Boltzmann equation with three-phonon, four-phonon and isotope scattering, and wave-like tunnelling between branches, on forces from r²SCAN", "program": "The DFT code, phono3py 4.13 and FourPhonon 1.3, with our own scripts for the force constants", "known_error": "In our test of r²SCAN near 300 K on 7 crystals with such strongly damped phonons, it was typically a factor of 1.4 from the measured value, and mostly too low."}, "notes": ["The conductivity is a mean over directions, for the perfect lattice as it is at 0 K, whether or not that survives to this temperature.", "The force constants were fitted to the forces in 58 randomly displaced supercells, with Born charges found by perturbation theory with r²SCAN.", "The strongest bonds set the cubic forces' share, which says little of a loosely held atom.", "The carriers' medians are weighted by the heat that each mode carries, and that of the free path needn't be the product of the other two. These medians follow whichever modes still carry the heat, so more scattering can raise them.", "Branches are counted from the lowest at each wavevector.", "The phonons' mesh has 245 wavevectors, and a listed mode's share of the heat is that of all its equivalent wavevectors together. The modes nearest Γ also stand for the longer waves that the mesh misses, so their shares, and those of the lowest frequencies, depend on the mesh. The four-phonon rates are sampled at random, so the lifetime and share of a mode that is scattered mostly that way can be far off.", "Tunnelling between branches is in the conductivity, and is left out of the shares of the heat and of the medians.", "The grains' walls are taken to scatter every phonon. The values by axis within one grain have the bulk crystal's tunnelling.", "An element's sites are numbered in the order in which the structure lists them.", "Wavevectors q are in the reciprocal axes of the conventional cell.", "The remaining notes are on the crystal's structure and ground state.", "The gap of a halide in r²SCAN is typically 25 to 35% too narrow, by our tests."], "caution": "Some of these results are doubtful; see the notes after them.", "structure": {"cell": {"a": 7.184, "c": 7.35}, "sites": [["La", "6f", 0.3419, 0, 0.25], ["F", "2a", 0, 0, 0.25], ["F", "4d", "1/3", "2/3", 0.1828], ["F", "12g", 0.0562, 0.3678, 0.9187]], "relaxed_in": "r²SCAN", "starting_structure": "a measured one from the Crystallography Open Database"}, "values": {"conductivity_W_per_m_K": 1.5, "conductivity_by_axis_W_per_m_K": {"a": 1.4, "b": 1.4, "c": 1.6}, "isotopically_pure_conductivity_W_per_m_K": 1.5, "conductivity_in_100_nm_grains_W_per_m_K": 1.4, "conductivity_by_axis_within_one_100_nm_grain_W_per_m_K": {"a": 1.3, "b": 1.3, "c": 1.4}, "frequency_below_which_heat_is_carried_in_100_nm_grains_cm-1": {"50%": 61, "90%": 197}, "percent_of_heat_by_the_lowest_three_branches_in_100_nm_grains": 30, "lattice_thermal_diffusivity_mm2_per_s": 0.55, "isochoric_heat_capacity_MJ_per_m3_K": 2.69, "heat_carriers": {"median_free_path_nm": 7.1, "median_speed_km_per_s": 2.3, "median_lifetime_ps": 3.2, "percent_of_heat_capacity_that_carries_half_the_heat": 0.48}, "frequency_below_which_heat_is_carried_cm-1": {"50%": 56, "90%": 175}, "percent_of_heat_by_frequency_cm-1": {"0 to 50": 40, "50 to 100": 40, "100 to 150": 7, "150 to 200": 5, "200 to 250": 3, "250 to 300": 2, "over 300": 3}, "percent_of_heat_by_branch": {"1": 20, "2": 10, "3": 5, "4": 9, "5": 28, "6": 4, "7 to 72": 25}, "modes_that_carry_the_most_heat": [{"branch": 5, "at": "q = (1/7, 0, 0)", "equivalent_wavevectors": 6, "frequency_cm-1": 42, "speed_km_per_s": 5.2, "lifetime_ps": 5.4, "percent_of_heat": 8.4}, {"branch": 1, "at": "q = (1/7, 0, 0)", "equivalent_wavevectors": 6, "frequency_cm-1": 18, "speed_km_per_s": 2.3, "lifetime_ps": 23, "percent_of_heat": 7.0}, {"branch": 5, "at": "q = (1/7, 0, 1/5)", "equivalent_wavevectors": 6, "frequency_cm-1": 61, "speed_km_per_s": 4.7, "lifetime_ps": 4.6, "percent_of_heat": 6.1}, {"branch": 5, "at": "q = (0, 0, 1/5)", "equivalent_wavevectors": 2, "frequency_cm-1": 54, "speed_km_per_s": 5.5, "lifetime_ps": 6.2, "percent_of_heat": 5.1}, {"branch": 5, "at": "q = (0, 1/7, 1/5)", "equivalent_wavevectors": 6, "frequency_cm-1": 62, "speed_km_per_s": 4.7, "lifetime_ps": 3.4, "percent_of_heat": 4.5}, {"branch": 1, "at": "q = (1/7, 0, 1/5)", "equivalent_wavevectors": 6, "frequency_cm-1": 30, "speed_km_per_s": 2.5, "lifetime_ps": 9.6, "percent_of_heat": 3.6}, {"branch": 2, "at": "q = (0, 0, 1/5)", "equivalent_wavevectors": 2, "frequency_cm-1": 21, "speed_km_per_s": 2.3, "lifetime_ps": 24, "percent_of_heat": 3.4}, {"branch": 1, "at": "q = (0, 0, 1/5)", "equivalent_wavevectors": 2, "frequency_cm-1": 21, "speed_km_per_s": 2.3, "lifetime_ps": 24, "percent_of_heat": 3.4}], "heat_capacity_weighted_anharmonic_linewidth_percent_of_frequency": 7.9, "cubic_forces_at_classical_thermal_displacements_percent_of_harmonic": 15, "four_phonon_percent_of_heat_carrying_phonons_scattering": 16, "tunnelling_percent_of_conductivity": 43}, "measured": ["Measured: thermal conductivity 5.4 W/(m K) (hexagonal, 250 K).", "Measured: thermal conductivity 0.051 W/(cm K) (tysonite, single crystal).", "Measured: thermal conductivity 5.1 W/(m K) (single crystal, along c).", "Measured: thermal conductivity 5.1 W/(m K) (hexagonal, 300 K).", "Measured: thermal conductivity 5.4 W/(m K) (274 K).", "Measured: thermal conductivity 0.051 W/(cm K), or 5.1 W/(m K) (tysonite, single crystal)."], "ground_state": {"method": "r²SCAN", "program": "dft", "energy_above_hull_meV_per_atom": 0, "magnetic_order": "none"}, "notes_on_the_results": {"notes": ["The conductivity would be 13% higher without four-phonon scattering, and unchanged in the relaxation-time approximation.", "Our own correction for the longest sound waves, which phono3py's mesh samples poorly, gives 11% of the conductivity.", "Tunnelling isn't calculated again for the mean values without four-phonon scattering, with one isotope of each element and in grains, but is held at 0.63 W/(m K).", "By the fitted force constants, the lowest optical mode at Γ is 20 cm⁻¹, with 87% of its kinetic energy on F (54% on F3 and 21% on F2) and 13% on La; and the lowest mode of the waves that double the cell, at A, is 39 cm⁻¹, with 88% of its kinetic energy on F (48% on F3 and 27% on F1) and 12% on La. Under 40 cm⁻¹ the fit can be off by tens of cm⁻¹, and can hide a weak instability.", "At 300 K its phonons are strongly damped. Heat then also shifts their frequencies, which is left out, and can change the value by a third or more.", "In its harmonic spectrum, by frozen waves, a mode at Γ or on the zone's boundary is too soft, beside the calculation's noise, to be sure of its frequency or that it's real."]}, "run_times": {"this_property": ["Drawing of randomly displaced supercells: 2 s on 4 vCPUs (AMD EPYC).", "r²SCAN single point, 58 runs: from 9 s (72 atoms, 4 k-points) to 47 s (96 atoms, 4 k-points) on 16 vCPUs, summing to 18 min.", "r²SCAN single point, 4 runs (72 atoms, 2 k-points): 19 to 28 s each on 4 vCPUs (AMD EPYC), summing to 87 s.", "r²SCAN DFPT permittivity and Born charges with their ground state (24 atoms, 36 k-points, further k-points of its own for the field's response): 11 s on 16 vCPUs (AMD EPYC).", "phono3py and FourPhonon, phonon Boltzmann transport with three-phonon scattering and randomly sampled four-phonon processes, after a fit of force constants to given forces (24 atoms, 245 three-phonon q-points): 3.1 min on 16 vCPUs (Intel Xeon).", "Together these used 5.9 vCPU-hours."]}}